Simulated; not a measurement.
{"formula": "Sr2TbCu2GaO7", "space_group": "Ima2", "property": "Bader charges", "method": {"name": "r²SCAN+U (U = 3 eV on Cu), with Bader's analysis of the density", "program": "our DFT code", "known_error": "In our tests on ten compounds of lanthanides with 4f in the core, our DFT code's charge on the lanthanide was 0.03 to 0.08 e higher than VASP's, and no other element's differed by more."}, "notes": ["Sites are numbered by element in the order of the structure's list, and are given only where an element's atoms differ by 0.05 e or more.", "A Bader charge is not an oxidation state: in a salt it's usually smaller, and in an alloy it also counts how the atoms share the space.", "Our own script averages the atoms' charges, and gives any maximum of the density on a bond between two like atoms of a non-metal or metalloid to those atoms.", "The remaining notes are on the crystal's structure and ground state.", "Tb is calculated as trivalent, with its 4f electrons held in the core, so their moment and levels are left out. Its PAW file is pslibrary's, regenerated with an added f projector that was set by agreement with VASP.", "Tb's filled 4f level can really lie above the anions' bands, and narrow the gap greatly.", "In our tests on ten oxides and oxychlorides of divalent Cu, the gap in r²SCAN with a U missed measured ones by 0.4 eV on average, and was from 1.0 too narrow to 0.4 too wide.", "r²SCAN+U can choose the wrong magnetic order, or give one to a crystal that really has none."], "structure": {"cell": {"a": 22.845, "b": 5.484, "c": 5.39}, "sites": [["Sr", "8c", 0.1508, 0.0158, 0], ["Tb", "4a", 0, 0, 0.0029], ["Cu", "8c", 0.0729, 0.5007, 0.0033], ["Ga", "4b", 0.25, 0.5703, 0.9612], ["O", "4b", 0.25, 0.619, 0.6127], ["O", "8c", 0.0623, 0.2464, 0.25], ["O", "8c", 0.0647, 0.7528, 0.7563], ["O", "8c", 0.1762, 0.0433, 0.5257]], "relaxed_in": "r²SCAN+U (U = 3 eV on Cu)", "starting_structure": "a calculated one from the Materials Project"}, "values": {"mean_charges_e": {"Sr": 1.61, "Tb": 2.19, "Cu": 1.1, "Ga": 1.85, "O": -1.35}, "charges_of_unlike_sites_e": {"O1": -1.41, "O2": -1.31, "O3": -1.31, "O4": -1.41}, "mean_basin_volumes_Å3": {"Sr": 16.4, "Tb": 13.1, "Cu": 9.7, "Ga": 9.6, "O": 13.4}}, "ground_state": {"method": "r²SCAN+U", "program": "our DFT code", "energy_above_hull_meV_per_atom": 0, "magnetic_order_without_4f_moments": "antiferromagnetic"}, "run_times": {"this_property": ["Our DFT code, r²SCAN+U single point with Bader charges (26 atoms, 147 k-points, spin-polarised): 3.0 min on 16 vCPUs (AMD EPYC)."]}}